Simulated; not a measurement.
{"film": "amorphous In–Ga oxide (In:Ga = 1:1)", "defect": "one N in place of an O", "series": "N atoms in place of O in amorphous In–Ga oxide (In:Ga = 1:1), from site to site", "method": "Plane-wave PAW DFT in our DFT code, at the one k-point (¼, ¼, ¼) and at the film's own fixed lattice. r²SCAN found the structures, with the middle of a smooth cutoff at 330 eV in the searches and then at 540 eV. HSE06, DD-PBE0 and HISS are single points at those structures, at 510 eV. DD-PBE0 has 1/ε∞ = 0.275 of exact exchange, by the film's calculated ε∞, and HISS is a double range-separated hybrid. An even number of electrons was relaxed without spin, and then tested for a lower magnetic state in r²SCAN, but not in the hybrids. \"HSE06, relaxed\" is no single point, but has each structure converged again in HSE06. At each charge DFT relaxed starting structures about the site. Where a first round of those gave a form of the wanted sort, with an even number of electrons, a learned potential proposed more. The lowest form of that sort was taken, which needn't be the lowest in the cell. Where hops were searched, it then settled, step by step, into any lower minimum that it reaches with its charge kept, either over less than 0.2 eV or, if that minimum is no hop away, by a way no higher than its lowest hop. The film wasn't annealed about it. At −1 it's the ion N³⁻ at the chosen O's site, or within 2.5 Å of it. At 0 that N has one hole, and at +1 it's bonded to a neighbouring O, wherever the two then lie. A lone N with two holes, or one that is bonded to several O, wasn't searched. A single hole counts as trapped if two atoms have at least 0.45 of its spin in r²SCAN, by Hirshfeld's moments. r²SCAN tends to spread a hole, and to distort the film too little about it. It may find none where a hybrid would, and the hybrids' single points may bind one too weakly. That, or a missed form, would make the correlation energy U too low. A formation energy has the Fermi level at the same method's conduction edge, counts N from ½N₂ and O from ½O₂ at rest, and has Kumagai and Oba's correction for a charge's images. A level (q/q′) is the Fermi level at which those charges' lowest forms tie. Unless they say otherwise, levels are counted from the same method's conduction edge in the perfect cell, with its atoms at rest, so a positive one is in the band. The valence edge is that cell's highest filled level, and a level under it means that the holes would rather be in the band. Two charges' forms may lie at different places, and what is calculated from both then includes the energy of that move. The edges are from a 2×2×2 mesh through Γ. Electrons that spread over more than a quarter of the atoms are the band's, and give no value. Atoms' charges and spins, lengths and harmonic wavenumbers are r²SCAN's, the last with all but the defect's own atoms held. A free energy adds the ideal gases, those atoms' modes and an O₂'s spin states, less the chosen O's three modes for each O of the film that those atoms include or replace, and no other change in the film's vibrations or edges. To see whether the glass itself had relaxed, each of r²SCAN's forms was undone and relaxed, which can miss a gain. A form one hop away wasn't, and may include one. It's the end of a hop that was recorded, and others may end lower. In, Ga and Zn count as bonded to O, F or N within 2.65, 2.35 and 2.5 Å, and to Cl within 0.35 more. Two anions are bonded within 2.1 Å, or 2.3 with Cl. A metal's count of O leaves out an added O₂. Its bond to O is broken or made if it passes that length by 0.15 Å on both sides. Coordinates are in Å from the middle of the defect's anions, or from the O that has most of a lone hole, as are a form's distances to the chosen site and to other forms. The film's change leaves out any atom that is added or taken out, with its bonds.", "film's_making": "The film is modelled by 8 cubic, periodic and stoichiometric cells of 180 atoms, with no surface and no hydrogen of their own. A learned potential cooled each from a melt, at 10 K/ps from 1,900 to 700 K, at no pressure. r²SCAN relaxed the cells to zero pressure, though a cube keeps a shear stress of about 1 GPa, and aged them: it put a vacancy (neutral, and +2) or a proton at each O, or a hydride beside each metal atom, relaxed, undid that and relaxed again, and kept any form that was over 0.04 eV lower with no O–O or metal–metal bond. A wider search can still find lower ones. A sputtered or ALD film isn't made so, and its structure may differ.", "known_errors": "At 30 sites of ten such defects in three compositions, r²SCAN's search was repeated with up to twice the starts and other random shakes. Of their 55 forms, 51 kept their energy within 0.05 eV. The other four differed by 0.3 to 0.5 eV (20 to 35% of r²SCAN's mean gap), two each way, so a search can miss a lower form. In cells four times as large, relaxed again in r²SCAN at the lower cutoff and with no new search, 55 formation energies moved by 0.13 eV, and 39 levels by 0.12 (root mean squares; both about 9% of that gap). Those of charged added O, of two holes and of two trapped electrons moved by up to 0.5. At the same structures, 16 r²SCAN levels differed in VASP by 0.04 eV, and 47 formation energies by 0.08 (root mean squares; 3 and 6% of that gap). From each method's conduction edge, 27 two-electron levels of added O, and of N, F or Cl in an O's place, lay on average 0.60 eV higher in r²SCAN than in the RPA with G₀W₀'s edge, and 0.42 higher in HSE06 (20 and 14% of G₀W₀'s gap). DD-PBE0's and HISS's differed from the RPA's by 2 and 4% of it (root mean squares).", "lab_check": "No energy or level of this defect in an amorphous film was compared with a measurement, so those and their trends with composition are unchecked. In crystals, the enthalpies of making Zn₃N₂, GaN and InN from their metals' oxides and N₂, with O₂ given off, were compared with measured ones, at 298 K and with r²SCAN's harmonic modes. HSE06's were 8% too low (0.39 eV for each N; a root mean square), which misses our bar of 0.2 eV, DD-PBE0's 8%, r²SCAN's 6% and HISS's 3%. HSE06's changes between metals were off by 22% of the measured changes, within our bar of 50%. In crystalline ZnO, the (0/−1) level's depth under the conduction edge was compared with a measured optical threshold. HSE06's was 45% too shallow (0.95 eV), which misses our bar of 0.3 eV, r²SCAN's 72%, DD-PBE0's 30% and HISS's 27%, though a threshold can overstate a level's depth. There HSE06 puts most of the neutral form's hole on N, as is observed. The level's change between oxides is unchecked. HSE06's gap of amorphous InGaZnO₄ is 21% under measured ones, and DD-PBE0's and HISS's are 8 to 9% over.", "cell": {"atoms": "In36 Ga36 O108", "side_Å": 13.23, "film's_density_g/cm³": 6.02}, "site": "cell 6, site 76 (InGa2), an O that was chosen at random, apart from its cell's others", "that_O_in_the_perfect_film": {"its_metals_(and_how_many_O_each_has)": "Ga at 1.88 Å (5 O), Ga at 1.93 Å (5 O), In at 2.17 Å (5 O)", "Bader_charge_e": -1.31, "electron's_potential_energy_over_the_mean_at_O_eV": 0.34, "atoms_within_3.5_Å_of_it_xyz": "O 0.00 0.00 0.00; Ga -0.52 1.14 1.41; Ga 0.44 1.29 -1.36; In -1.20 -1.38 -1.15; O 0.04 2.50 0.04; O -0.47 0.00 -2.59; O -0.50 -2.66 0.36; O -0.31 -0.40 2.75; Ga 0.20 -2.05 2.02; O 3.19 0.22 0.07; O -2.31 1.21 1.93; O -3.13 -0.96 -0.46; O 1.92 1.20 -2.44; O 0.55 2.24 2.50; O -2.55 1.79 -1.49"}, "cell's_gap_eV": {"r²SCAN": 1.8, "HSE06": 2.84, "DD-PBE0": 3.78, "HISS": 3.79, "HSE06, relaxed": 2.9}, "calculated_static_permittivity_in_the_correction": 12.9, "charges": [{"charge": "+1", "starting_structures": "33", "it_is": "N bonded to an O", "bonds": ["O–N at 1.441 Å"], "its_anions": [{"atom": "O", "its_metals_(and_how_many_O_each_has)": "Ga at 1.98 Å (5 O), Ga at 2.12 Å (5 O)", "Bader_charge_e": -0.87}, {"atom": "N", "its_metals_(and_how_many_O_each_has)": "Ga at 1.97 Å (3 O), Ga at 2.01 Å (4 O), In at 2.25 Å (4 O)", "Bader_charge_e": -0.87}], "from_the_chosen_site_Å": 1.06, "film's_change": {"furthest_move": "O by 2.01 Å", "move_over_0.5_Å": "2 O and 1 Ga", "bonds_broken": "2 In–O and 2 Ga–O", "bonds_made": "2 In–O and 1 Ga–O"}, "atoms_within_3.5_Å_xyz": "O 0.44 -0.45 0.35; N -0.44 0.45 -0.35; Ga -1.01 1.89 0.93; Ga 0.18 1.73 -1.71; Ga 0.35 -0.90 2.27; In -1.79 -0.63 -1.79; Ga 2.54 -0.72 0.15; O -0.73 0.63 2.55; O 2.75 1.01 -0.49; O 1.91 -1.68 1.67; O -0.45 3.08 -0.58; O 2.26 -1.72 -1.42; O -0.95 0.90 -3.05; O -2.52 -2.30 -0.71", "its_own_atoms'_wavenumbers_cm⁻¹": [941, 602, 518, 483, 388, 232], "highest_filled_Kohn–Sham_level,_where_it's_over_the_valence_edge_and_lies_at_the_defect,_from_the_conduction_edge_eV": {"r²SCAN": -1.17, "HSE06": -2.12, "DD-PBE0": -3.04, "HISS": -2.99, "HSE06, relaxed": -2.1}, "formation_energy_eV": {"r²SCAN": 5.33, "HSE06": 5.34, "DD-PBE0": 5.77, "HISS": 5.9, "HSE06, relaxed": 5.38}, "of_which_the_images'_correction_in_r²SCAN_eV": 0.11, "to_add_for_a_free_energy_eV": {"against": "1 bar of N₂ and 0.2 bar of O₂", "100 °C": -0.05}}, {"charge": "0", "starting_structures": "7, of which 2 shared their charge with a band, or had no bond to hold it", "its_anions": [{"atom": "N", "its_metals_(and_how_many_O_each_has)": "Ga at 1.92 Å (4 O), Ga at 1.96 Å (4 O), In at 2.17 Å (4 O)", "Bader_charge_e": -1.16, "spin": 0.76}], "atoms_with_at_least_0.1_of_the_hole's_spin": [{"atom": "N", "its_metals_(and_how_many_O_each_has)": "Ga at 1.92 Å (4 O), Ga at 1.96 Å (4 O), In at 2.17 Å (4 O)", "Bader_charge_e": -1.16, "spin": 0.76, "is_the_defect's_own_atom": true}], "from_the_chosen_site_Å": 0.09, "film's_change": {"furthest_move": "Ga by 0.09 Å"}, "atoms_within_3.5_Å_xyz": "N 0.00 0.00 0.00; Ga -0.46 1.11 1.49; Ga 0.56 1.29 -1.36; In -1.16 -1.43 -1.14; O 0.10 2.49 0.09; O -0.39 -0.02 -2.60; O -0.43 -2.70 0.43; O -0.24 -0.45 2.83; Ga 0.25 -2.11 2.10; O 3.24 0.17 0.12; O -2.25 1.17 2.02; O -3.10 -1.02 -0.45; O -2.47 1.74 -1.44; O 2.02 1.20 -2.44; O 0.61 2.21 2.56", "formation_energy_eV": {"r²SCAN": 4.9, "HSE06": 4.97, "DD-PBE0": 4.98, "HISS": 5.07, "HSE06, relaxed": 4.97}}, {"charge": "−1", "starting_structures": "22", "it_is": "a nitride ion", "its_anions": [{"atom": "N", "its_metals_(and_how_many_O_each_has)": "Ga at 1.90 Å (3 O), Ga at 1.92 Å (4 O), Ga at 2.07 Å (4 O), In at 2.26 Å (4 O)", "Bader_charge_e": -1.63}], "from_the_chosen_site_Å": 0.52, "film's_change": {"furthest_move": "Ga by 0.65 Å", "move_over_0.5_Å": "1 Ga", "bonds_broken": "1 Ga–O"}, "atoms_within_3.5_Å_xyz": "N 0.00 0.00 0.00; Ga 0.62 1.16 -1.38; Ga -0.63 1.43 1.11; Ga 0.09 -1.50 1.43; In -1.30 -1.14 -1.45; O -0.55 -2.55 -0.11; O -0.45 -0.01 2.63; O -0.02 2.66 -0.42; O -0.48 0.32 -2.80; O 1.92 -1.99 1.52; O 3.11 0.55 -0.31; Ga 2.97 -1.18 0.24; O -2.44 1.53 1.58; O 0.44 2.60 2.11; O -3.26 -0.66 -0.88", "its_own_atoms'_wavenumbers_cm⁻¹": [676, 614, 369], "highest_filled_Kohn–Sham_level,_where_it's_over_the_valence_edge_and_lies_at_the_defect,_from_the_conduction_edge_eV": {"r²SCAN": -1.17, "HSE06": -2.03, "DD-PBE0": -2.94, "HISS": -2.83, "HSE06, relaxed": -2.08}, "formation_energy_eV": {"r²SCAN": 4.31, "HSE06": 4.13, "DD-PBE0": 3.76, "HISS": 3.97, "HSE06, relaxed": 4.09}, "of_which_the_images'_correction_in_r²SCAN_eV": 0.11, "to_add_for_a_free_energy_eV": {"against": "1 bar of N₂ and 0.2 bar of O₂", "100 °C": -0.05}}], "between_the_charges'_forms_in_r²SCAN_Å": {"+1 and 0": 1.1, "+1 and −1": 0.6, "0 and −1": 0.6}, "levels_from_the_conduction_edge_eV": {"(+1/−1)": {"r²SCAN": -0.51, "HSE06": -0.61, "DD-PBE0": -1.01, "HISS": -0.97, "HSE06, relaxed": -0.65}, "(+1/0)": {"r²SCAN": -0.43, "HSE06": -0.37, "DD-PBE0": -0.79, "HISS": -0.83, "HSE06, relaxed": -0.41}, "(0/−1)": {"r²SCAN": -0.59, "HSE06": -0.84, "DD-PBE0": -1.22, "HISS": -1.1, "HSE06, relaxed": -0.88}}, "those_levels_over_the_valence_edge_eV": {"(+1/−1)": {"r²SCAN": 1.29, "HSE06": 2.23, "DD-PBE0": 2.77, "HISS": 2.82, "HSE06, relaxed": 2.26}, "(+1/0)": {"r²SCAN": 1.37, "HSE06": 2.46, "DD-PBE0": 2.98, "HISS": 2.96, "HSE06, relaxed": 2.49}, "(0/−1)": {"r²SCAN": 1.21, "HSE06": 2.0, "DD-PBE0": 2.55, "HISS": 2.68, "HSE06, relaxed": 2.02}}, "correlation_energy_U,_the_second_electron's_level_less_the_first's_eV": {"r²SCAN": -0.16, "HSE06": -0.47, "DD-PBE0": -0.43, "HISS": -0.27, "HSE06, relaxed": -0.47}, "stablest_of_these_charges_at_the_conduction_edge,_before_any_hop": {"r²SCAN": "−1", "HSE06": "−1", "DD-PBE0": "−1", "HISS": "−1", "HSE06, relaxed": "−1"}, "those_methods_agree_on_it": true, "formation_energy_of_this_site's_bare_vacancy,_before_any_settling_elsewhere,_by_charge_eV": {"+2": {"r²SCAN": 2.88, "HSE06": 3.11, "DD-PBE0": 3.95, "HISS": 4.17, "HSE06, relaxed": 3.18}, "0": {"r²SCAN": 4.02, "HSE06": 3.83, "DD-PBE0": 3.89, "HISS": 4.27, "HSE06, relaxed": 3.82}}, "energy_of_filling_it_from_½N₂,_with_electrons_at_the_conduction_edge_eV": {"from charge 0 to −1": {"r²SCAN": 0.29, "HSE06": 0.3, "DD-PBE0": -0.13, "HISS": -0.3, "HSE06, relaxed": 0.27}, "from charge +2 to −1": {"r²SCAN": 1.42, "HSE06": 1.02, "DD-PBE0": -0.19, "HISS": -0.2, "HSE06, relaxed": 0.9}}, "note_on_the_runs": "A run of rough relaxations has up to four, with the time of all and the steps of the longest.", "run_times": ["rough r²SCAN relaxations of a search, in our DFT code, 31 runs (180 atoms): 85 to 1,178 s each on 4 vCPUs (AMD EPYC, Intel Xeon).", "relaxations with a learned potential, and not DFT, 2 runs (180 atoms): 6 to 7 s each on one shared H100.", "r²SCAN relaxation and single point, in our DFT code, 4 runs (180 atoms): 253 to 695 s each on 8 vCPUs (AMD EPYC, Intel Xeon).", "single points in HSE06, DD-PBE0, HISS, with the search for lower states, in our DFT code, 3 runs (180 atoms): 44 to 128 s each on one H100.", "HSE06 relaxation and single point, in our DFT code, 3 runs (180 atoms): 23 to 52 s each on one H100.", "r²SCAN force constants by finite differences, in our DFT code, 3 runs (180 atoms): 226 to 494 s each on 8 vCPUs (AMD EPYC).", "the molecule N₂ in each method, with its modes, in our DFT code (2 atoms): 189 s on 8 vCPUs (AMD EPYC).", "the molecule O₂ in each method, in our DFT code (2 atoms): 256 s on 8 vCPUs (AMD EPYC).", "rough r²SCAN relaxations of a search, in our DFT code (180 atoms): 53 s on 8 vCPUs (AMD EPYC).", "single points in HSE06, DD-PBE0, HISS, with the search for lower states, in our DFT code (180 atoms): 57 s on one H200.", "HSE06 relaxation and single point, in our DFT code (180 atoms): 28 s on one H200.", "single points in r²SCAN, HSE06, DD-PBE0, HISS, with the search for lower states, in our DFT code (180 atoms): 139 s on one H200.", "single points in HSE06, with the search for lower states, in our DFT code (180 atoms): 39 s on one H200."]}